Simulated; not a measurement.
{"formula": "ZrTiCS", "space_group": "P-6m2", "property": "relaxed structure and formation energy", "method": {"name": "r²SCAN", "program": "dft", "known_error": "On compounds other than oxides and halides in our tests, it missed measured formation enthalpies by 0.06 eV per atom and volumes by 1.6% on average. Its competing phases and elements may have used any of our builds. Put on one zero, their energies agreed within 0.13 meV per atom in nine of ten, but about one magnetic run in fifty ended in another state."}, "notes": ["A learned potential took the relaxation's first steps, and DFT finished it. No distortion of lower symmetry was looked for, except any that an order of spins or orbitals brings, so the crystal may be unstable against one.", "The hull is built from a list of measured and predicted phases of these elements, in the same method. Most of those were relaxed by a learned potential and then loosely by DFT, which in a few left the potential's cell as it was.", "In our tests the cohesive energies of 22 transition metals missed by 0.4 eV per atom on average, and a compound carries its elements' errors in proportion.", "The states at the Fermi level are averaged over about 0.1 eV.", "A label such as S1 counts that element's sites, in the structure's order.", "Our list of phases has no other structure of this formula, so none was compared."], "structure": {"cell": {"a": 3.322, "c": 11.712}, "sites": [["Zr", "2g", 0, 0, 0.342], ["Ti", "2h", "1/3", "2/3", 0.1424], ["C", "2i", "2/3", "1/3", 0.2335], ["S", "1a", 0, 0, 0], ["S", "1d", "1/3", "2/3", 0.5]], "relaxed_in": "r²SCAN", "before_relaxation": {"source": "a calculated one from the Open Quantum Materials Database", "space_group": "P-6m2", "cell": {"a": 3.323, "c": 11.746}, "sites": [["Zr", "2g", 0, 0, 0.342], ["Ti", "2h", "1/3", "2/3", 0.1419], ["C", "2i", "2/3", "1/3", 0.2328], ["S", "1a", 0, 0, 0], ["S", "1d", "1/3", "2/3", 0.5]]}}, "values": {"formation_energy_eV_per_atom": -1.454, "energy_above_hull_meV_per_atom": 35, "cohesive_energy_eV_per_atom": 6.69, "band_gap_eV": 0.0, "states_at_fermi_level_per_eV_per_atom": 0.22, "unenhanced_sommerfeld_coefficient_mJ_per_K2_per_mol_of_atoms": 0.51, "density_g_per_cm3": 5.43, "volume_Å3_per_atom": 13.99, "magnetic_order": "none", "dimensions_of_bonding": 3, "is_polar": false, "nearest_neighbours_Å": {"Ti–C": 2.19, "Zr–C": 2.3, "Ti–S": 2.54, "Zr–S": 2.67}, "neighbours": {"Zr": "3 C at 2.30 Å, 3 S at 2.67 Å, 3 Ti at 3.02 Å and 7 Zr (6 at 3.32 and 1 at 3.70 Å) [ZrC₃S₃ octahedron, angles 77 to 95°]", "Ti": "3 C at 2.19 Å, 3 S at 2.54 Å, 3 Zr at 3.02 Å and 7 Ti (6 at 3.32 and 1 at 3.34 Å) [TiC₃S₃ octahedron, angles 82 to 98°]", "C": "3 Ti at 2.19 Å and 3 Zr at 2.30 Å", "S1": "6 Ti at 2.54 Å", "S2": "6 Zr at 2.67 Å"}, "lowest_mixture_of_other_formulas": [{"formula": "Ti2CS", "space_group": "P6_3/mmc", "share_of_atoms": 0.5, "formation_energy_eV_per_atom": -1.427, "structure_is_from": "the Materials Project"}, {"formula": "Zr2CS", "space_group": "P6_3/mmc", "share_of_atoms": 0.5, "formation_energy_eV_per_atom": -1.552, "structure_is_from": "the Materials Project"}], "energy_above_that_mixture_meV_per_atom": 35}, "notes_on_the_results": {"notes": ["Through its 3 C and 3 S, Zr shares a face with 1 Zr, edges with 6 Zr and 3 Ti, and corners with 6 Zr (Zr–S–Zr 138°) and 3 Ti. Through its 3 C and 3 S, Ti shares a face with 1 Ti, edges with 3 Zr and 6 Ti, and corners with 3 Zr and 6 Ti (Ti–S–Ti 136°).", "The formation energy is relative to ω-Zr (lower in r²SCAN than its usual form), ω-Ti (lower in r²SCAN than its usual form), graphite and orthorhombic S₈.", "No lower state came from starting with parallel spins.", "Its electrons could fill whole bands, but these overlap the next by at least 0.71 eV."]}, "run_times": {"relaxation_and_ground_state": ["The learned potential PET-MAD, first guess at the structure, which DFT may not use (8 atoms): 13 s on 4 vCPUs (AMD EPYC).", "r²SCAN single point, 5 runs (8 atoms): from 6 s (363 k-points, light settings) to 19 s (1,125 k-points) on 4 vCPUs (Intel Xeon), summing to 60 s.", "r²SCAN relaxation (8 atoms, 484 k-points, 5 steps): 13 s on 4 vCPUs (Intel Xeon).", "r²SCAN single point with band energies (8 atoms, 576 k-points, bands at 184 k-points): 25 s on 4 vCPUs (Intel Xeon).", "Together these used 7.4 vCPU-minutes."]}}